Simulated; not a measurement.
{"formula": "Rb4PtO4", "space_group": "C2/m", "property": "effective masses", "method": {"name": "r²SCAN without spin–orbit coupling or phonons, as the bare bands' conductivity masses, averaged over each edge's carriers at 300 K", "program": "The DFT code and BoltzTraP2 26.3.1"}, "notes": ["A carrier's mass is the harmonic mean over directions.", "The distance to the next band is the least at one k-point, among the states within 0.1 eV of the edge.", "The masses are averaged over magnetic domains.", "Spin–orbit coupling on its heavy atoms can change the masses markedly.", "The moments are held in their order, which a real crystal may have lost at 300 K. Another order, even of nearly the same energy, can halve or double a heavy mass.", "Values are capped at 50 mₑ. A heavier mass is only rough, and the interpolation's noise can make it far too light.", "The remaining notes are on the crystal's structure and ground state.", "The magnetic orders were compared without spin–orbit coupling, which is strong on Pt, and can change which is lowest.", "r²SCAN can choose the wrong magnetic order, or give one to a crystal that really has none."], "caution": "Some of these results are doubtful; see the notes after them.", "values": {"electron_mass_mₑ": "over 50", "electron_masses_by_direction_mₑ": {"at 24° from [101]": 46, "along [10−1]": "over 50", "along b": "over 50"}, "electron_density_of_states_mass_mₑ": 16, "effective_density_of_conduction_states_at_300_K_per_cm3": 1.5e+21, "distance_to_the_next_conduction_band_of_its_spin_eV": 0.16, "hole_mass_mₑ": 19, "hole_masses_by_direction_mₑ": {"along a": 10, "along b": 18, "normal to the ab plane": "over 50"}, "hole_density_of_states_mass_mₑ": 13, "effective_density_of_valence_states_at_300_K_per_cm3": 1.1e+21, "distance_to_the_next_valence_band_of_its_spin_eV": 0.21}, "structure": {"cell": {"a": 9.592, "b": 6.523, "c": 6.347, "beta": 105.81}, "sites": [["Rb", "4i", 0.189, 0, 0.5912], ["Rb", "4i", 0.3769, 0, 0.1451], ["Pt", "2a", 0, 0, 0], ["O", "8j", 0.1062, 0.21, 0.196]], "relaxed_in": "r²SCAN", "starting_structure": "a calculated one, made by putting other elements into a structure from the Materials Project or the Crystallography Open Database and relaxing it with the learned potential PET-OMat"}, "ground_state": {"method": "r²SCAN", "program": "dft", "energy_above_hull_meV_per_atom": 0, "magnetic_order": "antiferromagnetic"}, "notes_on_the_results": {"notes": ["Electrons: 45.8 mₑ at 24° from [101], 84 along [10−1] and 110 along b, with a harmonic mean of 70. Their density-of-states mass, with all bands and valleys, is 15.5 mₑ. At the edge's own wavevector, the next band of its spin lies 0.31 eV higher. Among the states within 0.1 eV of the edge, that vertical distance falls to about 0.16 eV.", "Holes: 10.0 mₑ along a, 18.1 along b and 180 normal to the ab plane, with a harmonic mean of 18.7. Their density-of-states mass, with all bands and valleys, is 12.7 mₑ. At the edge's own wavevector, the next band of its spin lies 0.24 eV lower. Among the states within 0.1 eV of the edge, that vertical distance falls to about 0.21 eV.", "The gap of these bands, 0.30 eV, is well under HSE06's, 1.49, but HSE06 can overstate the gaps of such compounds, so either may be the nearer.", "The real crystal may be a metal, without these band edges.", "The magnetic cell is twice as large as the crystal's primitive cell. That folds the bands, so the next band can be the same one, brought from another wavevector.", "The remaining notes are on the crystal's structure and ground state.", "Learned potentials relaxed some other structures of this formula and put them higher, and DFT didn't calculate them, so one may still be lower.", "In its magnetic order, a distortion strains the crystal by up to 0.5% and shifts atoms by up to 0.04 Å, which is averaged out in the structure that is given.", "Without a U, the gap in r²SCAN of a compound with moments on an open d shell can be several times too narrow."], "on_the_method": {"known_error": "We have no test on magnets or on bands as narrow as its electrons' and holes', whose masses depend strongly on the functional, and whose real carriers often hop as small polarons."}}, "run_times": {"this_property": ["r²SCAN single point with band energies, 4 runs (18 atoms, 270 k-points, spin-polarised): from 32 s (bands at 82 k-points) to 2.7 min (bands at 320 k-points) on 16 vCPUs, summing to 5.0 min.", "BoltzTraP2, band interpolation and Boltzmann transport (18 atoms, 10 bands, 114 irreducible k-points): 3 s on 4 vCPUs (AMD EPYC).", "Together these used 80 vCPU-minutes."]}}